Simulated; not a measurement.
{"material": "amorphous Ag₁₉Si₇Te₇₄", "family": "selector and phase-change alloys", "design": {"base": "Te", "second": "Si", "second_percent": 7, "third": "Ag", "third_percent": 19, "fourth": null, "fourth_percent": 0}, "nominal_atomic_percent": {"Ag": 19.0, "Si": 7.0, "Te": 74.0}, "method": "One cell of this glass, which learned potentials quenched from the melt and DFT then relaxed. One cell's values scatter about the glass's. The melts were cooled under a load, which was chosen to bring six trial glasses near their measured densities. So fast a quench leaves more disorder than a real glass has, and the composition may really crystallise or unmix. VASP then calculated the cells in r²SCAN+rVV10 at one k-point, without spin. A cell counts as relaxed if no force is over 0.15 eV/Å. A learned potential proposes how the ions follow a strain or a field, and directions in which it slides are pinned. That can leave one cell's modulus a fifth too high. The moduli are Voigt's averages, an upper bound. Neighbours are counted within 0.4 Å of the sum of their covalent radii but not across four-membered rings, and their means are over the atoms. The mean bond length averages each kind of bond's median. The formation energy is from the elements' crystals and molecules, whose runs had their own cutoff and k-meshes, with no correction. The electrons' responses are plain r²SCAN's. The spectrum is of independent electrons on a finer mesh, with the empty bands raised by HSE06's shift. Tauc's line is fitted where α is 100,000 to 400,000 per cm. The index is at 1550 nm, from that spectrum alone. The index leaves out the defects' absorption, below the Tauc gap or under 0.25 eV in r²SCAN. A nearly gapless cell's index can be a fifth from the others'.", "check_against_measurements": {"summary": "Against measurements on chalcogenide films and glasses, this method's mean error, and its root-mean-square error in a change, were: density 3% low and 4% (32 cases, and 1 with no value); Young's modulus 14% low and 20% (32 cases); index 7% high and 11% (18 cases); dielectric constant κ 4% high and 24% (8 cases, and 2 with no value); Tauc gap 22% low and 29% (27 cases). Over amorphous materials of all sorts, they were 1% high and 2% for 50 bond lengths, and 1% high and 13% for 53 coordination numbers. Between like materials the Tauc gap did no better than predicting no change. There were too few cases to judge dielectric constant κ. No formation energy or thermal conductivity was compared.", "properties": {"density": {"bar": "met", "least_change_taken_as_resolved": "10%"}, "Young's modulus": {"bar": "missed, with an error in a change of 20%, against a bar of 13% and 44% for predicting no change", "least_change_taken_as_resolved": "22%"}, "refractive index": {"bar": "missed, with an error in a change of 11%, against a bar of 3.5% and 22% for predicting no change", "least_change_taken_as_resolved": "13%"}, "mean bond length": {"bar": "missed, with an error in a change of 2.7% among films, against a bar of 2% and 22% for predicting no change", "least_change_taken_as_resolved": "4%"}, "mean coordination number": {"bar": "missed, with an error in a change of 13% (15% among films), against a bar of 10% and 69% for predicting no change", "least_change_taken_as_resolved": "17%"}}, "failed": {"Tauc gap, between like materials": "an error in a change of 29%, against a bar of 9% and 24% for predicting no change"}}, "atoms_in_the_cell": {"Ag": 20, "Si": 7, "Te": 76}, "density_g_per_cm3": 6.182, "youngs_modulus_gpa": 25.662, "mean_coordination": 3.456, "mean_bond_length_angstrom": 2.814, "formation_energy_ev_per_atom": 0.051, "refractive_index": 4.492, "bulk_modulus_gpa": 23.407, "shear_modulus_gpa": 9.74, "hse06_gap_between_levels_at_gamma_ev": 0.261, "failures": ["It gave no response to a field. Its gap in r²SCAN is under 0.25 eV, which is too narrow for a finite field."], "structure_from_the_learned_potential": {"cubic_cell_side_angstrom": 14.552, "positions_angstrom": {"Ag": [[10.835, 10.23, 11.212], [10.496, 2.509, 14.007], [13.558, 6.312, 11.12], [2.631, 8.352, 1.988], [3.651, 11.375, 10.781], [2.798, 8.982, 9.338], [5.791, 2.371, 0.07], [8.479, 0.088, 3.409], [2.103, 1.334, 3.306], [13.914, 2.781, 3.802], [4.075, 12.655, 5.426], [13.981, 14.27, 1.526], [12.628, 9.016, 2.289], [2.977, 1.198, 11.431], [4.587, 0.254, 2.04], [0.082, 10.432, 6.01], [6.167, 10.086, 2.867], [7.187, 8.039, 11.889], [10.204, 13.042, 10.739], [9.34, 12.212, 2.208]], "Si": [[9.565, 4.862, 10.484], [5.744, 2.856, 4.237], [9.005, 7.897, 2.635], [2.568, 11.95, 0.829], [13.727, 6.862, 5.519], [13.551, 12.22, 9.094], [6.681, 13.712, 11.206]], "Te": [[5.159, 0.249, 12.818], [14.002, 1.064, 11.595], [0.212, 2.123, 7.646], [9.768, 10.992, 8.722], [7.537, 5.465, 9.098], [8.84, 14.164, 7.689], [12.395, 14.417, 9.521], [8.272, 0.868, 10.276], [1.065, 6.059, 7.019], [9.154, 5.806, 6.834], [12.106, 13.12, 3.393], [4.608, 7.251, 12.231], [3.05, 5.791, 3.669], [12.243, 5.085, 4.544], [8.728, 4.245, 12.714], [6.738, 7.307, 3.637], [6.069, 12.573, 1.4], [1.651, 13.319, 11.437], [10.51, 8.794, 4.401], [4.555, 11.379, 13.891], [5.093, 4.368, 6.161], [13.376, 7.463, 13.673], [0.635, 10.509, 0.194], [12.455, 6.16, 1.845], [9.016, 12.395, 4.957], [13.33, 12.569, 13.925], [6.56, 11.18, 5.467], [10.395, 1.934, 4.456], [2.655, 2.542, 9.039], [8.7, 13.754, 14.489], [5.538, 8.21, 7.757], [12.594, 2.116, 1.435], [2.128, 14.437, 0.668], [14.476, 8.297, 9.104], [8.512, 9.671, 0.927], [2.91, 3.625, 12.829], [11.042, 14.417, 13.109], [9.762, 5.898, 1.292], [12.518, 3.559, 11.954], [0.961, 4.854, 1.889], [5.073, 8.372, 0.422], [14.457, 3.108, 14.186], [3.77, 8.415, 5.653], [8.205, 1.964, 1.326], [13.289, 4.669, 8.096], [4.2, 0.556, 7.669], [12.211, 7.672, 7.432], [10.942, 3.081, 9.397], [3.744, 6.282, 9.452], [1.526, 13.992, 5.198], [8.139, 8.448, 6.309], [12.663, 0.584, 5.354], [1.524, 4.961, 10.787], [2.53, 9.271, 12.067], [8.557, 2.199, 6.606], [0.216, 8.495, 3.98], [7.248, 10.189, 9.963], [7.9, 3.902, 3.404], [6.289, 5.943, 1.16], [5.985, 2.719, 8.34], [0.325, 12.075, 3.577], [1.353, 13.088, 8.662], [5.885, 0.372, 4.538], [9.723, 8.266, 12.795], [11.39, 10.884, 0.751], [10.847, 7.031, 10.473], [12.341, 11.586, 7.042], [5.736, 4.231, 12.482], [3.198, 10.928, 3.068], [5.585, 12.47, 9.239], [4.078, 3.088, 2.324], [8.0, 11.822, 12.371], [1.544, 3.33, 5.367], [2.615, 10.644, 7.133], [13.57, 10.519, 10.971], [1.396, 6.816, 14.468]]}}, "structure_relaxed_by_dft": {"cubic_cell_side_angstrom": 14.793, "positions_angstrom": {"Ag": [[11.155, 10.214, 11.193], [10.663, 2.541, 14.223], [13.579, 6.048, 11.75], [2.479, 8.907, 1.553], [3.797, 11.589, 11.125], [2.82, 9.314, 9.528], [6.057, 2.439, 0.037], [8.597, 0.029, 3.375], [2.449, 1.29, 3.233], [13.945, 2.919, 3.867], [4.133, 12.929, 5.496], [14.146, 14.511, 1.495], [12.867, 9.174, 2.624], [2.914, 1.232, 11.675], [4.773, 0.435, 1.81], [0.215, 10.695, 6.079], [6.153, 10.24, 2.867], [7.364, 7.801, 11.397], [10.414, 13.083, 11.17], [9.853, 12.355, 2.344]], "Si": [[9.71, 4.929, 10.635], [5.863, 2.941, 4.133], [9.147, 8.103, 2.773], [2.624, 12.244, 0.804], [14.04, 6.989, 5.692], [13.846, 12.276, 9.248], [6.854, 13.946, 11.402]], "Te": [[5.366, 0.501, 12.831], [14.205, 0.768, 11.944], [14.719, 2.074, 8.189], [9.872, 11.276, 8.94], [7.644, 5.648, 9.332], [9.009, 14.388, 7.819], [12.525, 14.355, 9.945], [8.456, 0.822, 10.395], [1.035, 6.036, 7.276], [9.256, 6.172, 7.063], [12.385, 13.456, 3.52], [4.775, 7.398, 12.337], [2.439, 5.665, 4.014], [12.486, 5.275, 4.608], [8.929, 4.381, 12.945], [6.893, 7.397, 3.782], [6.114, 12.926, 1.397], [1.727, 13.526, 11.66], [10.689, 8.917, 4.558], [4.644, 11.72, 14.102], [5.172, 4.349, 6.172], [13.817, 7.69, 13.962], [0.715, 10.826, 0.028], [12.641, 6.365, 1.89], [8.981, 12.651, 5.027], [13.347, 12.818, 14.23], [6.535, 11.393, 5.408], [10.523, 1.958, 4.516], [2.408, 2.673, 9.266], [8.737, 13.859, 0.114], [5.661, 8.286, 7.892], [12.787, 2.18, 1.408], [2.123, 14.738, 0.74], [0.058, 8.287, 9.224], [8.57, 9.969, 1.166], [3.033, 3.698, 12.992], [11.093, 14.594, 13.455], [9.942, 6.192, 1.298], [12.76, 3.37, 12.169], [0.848, 4.838, 1.808], [5.244, 8.652, 0.456], [14.707, 2.989, 14.333], [3.803, 8.582, 5.879], [8.484, 1.977, 1.342], [13.438, 4.604, 8.225], [3.928, 0.66, 7.836], [12.533, 7.827, 7.589], [11.032, 3.098, 9.566], [3.785, 6.424, 9.707], [1.651, 14.271, 5.193], [8.196, 8.74, 6.459], [12.844, 0.659, 5.436], [1.579, 5.183, 11.126], [2.677, 9.423, 12.281], [8.554, 2.069, 6.589], [0.341, 8.651, 4.154], [7.438, 10.435, 10.141], [8.099, 3.937, 3.408], [6.286, 6.175, 1.278], [5.898, 2.63, 8.244], [0.418, 12.346, 3.596], [1.369, 13.319, 8.9], [5.972, 0.447, 4.482], [9.723, 8.356, 12.71], [11.625, 10.816, 0.801], [11.159, 7.042, 10.694], [12.693, 11.806, 7.128], [6.028, 4.298, 12.629], [3.214, 11.167, 3.052], [5.67, 12.644, 9.508], [4.286, 3.208, 2.12], [8.233, 12.038, 12.614], [1.62, 3.206, 5.01], [2.757, 10.851, 7.216], [13.88, 10.471, 11.034], [1.536, 6.868, 14.759]]}}, "run_times": ["melt and quench on the learned potential PET-MAD-S 1.6 (with VASP's single points, to correct its pressure), 6 runs (97 to 103 atoms): 6,626 to 7,553 s each on 4 vCPUs (AMD EPYC).", "r²SCAN+rVV10 relaxation in VASP, 6 runs (97 to 103 atoms): 880 to 1,740 s each on 16 vCPUs (AMD EPYC, Intel Xeon).", "a step, with no result, 4 runs: 127 to 158 s each on 16 vCPUs (AMD EPYC, Intel Xeon).", "r²SCAN+rVV10 elastic constants in VASP, 5 runs (97 to 103 atoms): 819 to 3,295 s each on 16 vCPUs (AMD EPYC, Intel Xeon).", "HSE06 levels in VASP, 4 runs (97 to 103 atoms): 281 to 412 s each on 16 vCPUs (AMD EPYC, Intel Xeon).", "r²SCAN optical spectrum in VASP, 4 runs (97 to 103 atoms): 593 to 1,045 s each on 16 vCPUs (AMD EPYC).", "r²SCAN+rVV10 elastic constants in VASP, with no result: 1,377 s on 16 vCPUs (Intel Xeon)."]}